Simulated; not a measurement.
{"formula": "ZnInSb2", "space_group": "I-42d", "property": "orbital make-up of the electronic states", "method": {"name": "r²SCAN+rVV10, with Löwdin's projections of the states", "program": "our DFT code", "known_error": "In our tests on 61 crystals, our DFT code and VASP agreed within 0.05 eV on a centre and 1 point on a share nine times in ten, but another choice of orbitals often changes a share by 10 to 60% of itself, and typically moves a centre by 0.1 eV, or by 0.3 for an early metal's d and 0.7 for a metal's p."}, "notes": ["Our DFT code projects the states on free atoms' orbitals, made orthogonal by Löwdin's method, and our own script averages over energy, so counts and shares are approximate.", "A shell's centre is the mean energy of the middle 80% of its filled states, over all its element's atoms, and its marks are the means around their 10% and 90% points. Its count includes its share of the bonds, so a formally empty shell has one too.", "In our tests against measurement (in arXiv:1505.05245 and arXiv:2007.11150), r²SCAN put the d states of Zn and Cd 1.6 to 3.2 eV too high.", "Energies are from the Fermi level, and states are counted down to −17 eV. A shell may have gaps between its marks, so its centre is a mean and needn't be a level. Weight in a distant band can pull a mark far out, and the centre too.", "Densities of states are of both spins, and are converged to about 5%, except beside narrow peaks and in dips. Those at the Fermi level are averaged over about 0.1 eV, so beside a steep edge they take in its tail.", "The rest of the states lies in shells that aren't named, such as most elements' outer s, or in no orbital, as between the atoms. Most metals' empty p shells aren't projected on, so their neighbours' counts and shares take in part of that weight.", "These states are calculated without spin–orbit coupling, which would split In 5p and Sb 5p."], "values": {"filled_shells": {"Zn 3d": {"electrons_per_atom": 10.0, "centre_eV": -6.87, "lower_mark_eV": -7.0, "upper_mark_eV": -6.7}, "In 5s": {"electrons_per_atom": 1.2, "centre_eV": -5.57, "lower_mark_eV": -9.7, "upper_mark_eV": -2.7}, "In 5p": {"electrons_per_atom": 1.9, "centre_eV": null, "lower_mark_eV": null, "upper_mark_eV": -0.6}, "Sb 5s": {"electrons_per_atom": 1.7, "centre_eV": -8.84, "lower_mark_eV": -10.0, "upper_mark_eV": -4.2}, "Sb 5p": {"electrons_per_atom": 3.8, "centre_eV": -2.01, "lower_mark_eV": -5.0, "upper_mark_eV": -0.4}}, "states_at_the_fermi_level_per_eV_per_atom": 0.55, "mean_states_per_eV_per_atom_in_ranges_from_the_fermi_level": {"−1.5 to 0 eV": 0.73, "−0.3 to 0 eV": 0.62, "0 to 0.3 eV": 0.43, "0 to 1.5 eV": 0.17}, "shares_at_the_fermi_level_percent": {"Sb 5p": 80, "In 5p": 10, "Zn 3d": 2, "Sb 5s": 2, "In 5s": 1, "the rest": 6}, "states_at_the_fermi_level_per_eV_per_atom_of_its_element": {"Zn 3d": 0.036, "In 5s": 0.014, "In 5p": 0.22, "Sb 5s": 0.017, "Sb 5p": 0.88}}, "structure": {"cell": {"a": 6.223, "c": 12.675}, "sites": [["Zn", "4a", 0, 0, 0], ["In", "4b", 0, 0, 0.5], ["Sb", "8d", 0.2214, 0.25, 0.125]], "relaxed_in": "r²SCAN+rVV10", "starting_structure": "a calculated one from the Alexandria database"}, "ground_state": {"method": "r²SCAN+rVV10", "program": "our DFT code", "energy_above_hull_meV_per_atom": 92, "magnetic_order": "none"}, "notes_on_the_results": {"notes": ["Part of In 5p lies far down, among the s bands, which pull its lower mark down to −9.3 eV, and can pull its centre too, which comes out at −3.42 eV, so neither is given as a value.", "Within 1.5 eV of the Fermi level the density of states, per eV and atom and averaged over about 0.1 eV, is highest (0.86) at the lower end of that range. Within 1.5 eV of the Fermi level it is lowest (0.000) at the upper end of that range."]}, "run_times": {"this_property": ["Our DFT code, r²SCAN+rVV10 single point with density of states (8 atoms, 7×7×7 k-mesh, 12×12×12 k-mesh for the density of states): 57 s on 16 vCPUs (Intel Xeon)."]}}